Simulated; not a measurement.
{"formula": "MgRhSi", "space_group": "Pnma", "property": "orbital make-up of the electronic states", "method": {"name": "r²SCAN, with Löwdin's projections of the states", "program": "our DFT code", "known_error": "In our tests on 61 crystals, our DFT code and VASP agreed within 0.05 eV on a centre and 1 point on a share nine times in ten, but another choice of orbitals often changes a share by 10 to 60% of itself, and typically moves a centre by 0.1 eV, or by 0.3 for an early metal's d and 0.7 for a metal's p."}, "notes": ["Our DFT code projects the states on free atoms' orbitals, made orthogonal by Löwdin's method, and our own script averages over energy, so counts and shares are approximate.", "A shell's centre is the mean energy of the middle 80% of its filled states, over all its element's atoms, and its marks are the means around their 10% and 90% points. Its count includes its share of the bonds, so a formally empty shell has one too.", "Energies are from the Fermi level, and states are counted down to −12 eV, or −17 for Si 3p. A shell may have gaps between its marks, so its centre is a mean and needn't be a level. Weight in a distant band can pull a mark far out, and the centre too.", "Densities of states are of both spins, and are converged to about 5%, except beside narrow peaks and in dips. Those at the Fermi level are averaged over about 0.1 eV, so beside a steep edge they take in its tail.", "The rest of the states lies in shells that aren't named, such as most elements' outer s, or in no orbital, as between the atoms. Most metals' empty p shells aren't projected on, so their neighbours' counts and shares take in part of that weight."], "structure": {"cell": {"a": 6.574, "b": 4.004, "c": 6.98}, "sites": [["Mg", "4c", 0.0083, 0.25, 0.1738], ["Rh", "4c", 0.1553, 0.25, 0.5521], ["Si", "4c", 0.2951, 0.25, 0.8735]], "relaxed_in": "r²SCAN", "starting_structure": "a calculated one from the Open Quantum Materials Database"}, "values": {"filled_shells": {"Rh 4d": {"electrons_per_atom": 8.6, "centre_eV": -3.25, "lower_mark_eV": -5.3, "upper_mark_eV": -1.4}, "Si 3p": {"electrons_per_atom": 3.2, "centre_eV": -3.83, "lower_mark_eV": -5.9, "upper_mark_eV": -0.8}}, "states_at_the_fermi_level_per_eV_per_atom": 0.37, "mean_states_per_eV_per_atom_in_ranges_from_the_fermi_level": {"−1.5 to 0 eV": 0.39, "−0.3 to 0 eV": 0.41, "0 to 0.3 eV": 0.35, "0 to 1.5 eV": 0.3}, "shares_at_the_fermi_level_percent": {"Si 3p": 41, "Rh 4d": 38, "the rest": 21}, "states_at_the_fermi_level_per_eV_per_atom_of_its_element": {"Rh 4d": 0.41, "Si 3p": 0.45}}, "ground_state": {"method": "r²SCAN", "program": "our DFT code", "energy_above_hull_meV_per_atom": 0, "magnetic_order": "none"}, "notes_on_the_results": {"notes": ["Within 1.5 eV of the Fermi level the density of states, per eV and atom and averaged over about 0.1 eV, is highest (0.66) at the lower end of that range. Within 1.5 eV of the Fermi level it is lowest (0.16) at +0.85 eV."]}, "run_times": {"this_property": ["Our DFT code, r²SCAN single point with density of states (12 atoms, 270 k-points, 1,600-point k-mesh for the density of states): 26 s on 16 vCPUs (AMD EPYC)."]}}